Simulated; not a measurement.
{"material": "amorphous Al₂O₃", "defect": "Fe in place of Al", "method": "These results are calculated by density functional theory, in the hybrid HSE06 unless a key names another functional. The film is modelled by 6 periodic cells, with no surface, which were chosen from 8 for a low energy and a wide gap. First the learned potential PET-MAD-S 1.6 quenched them from the melt at about 60 K/ps, with springs to keep hot anions from pairing. r²SCAN then aged each by keeping whichever of over 100 local disturbances lowered it, and r²SCAN+rVV10 relaxed it to zero stress. Plain r²SCAN then relaxed its atoms once more. Each site is a random Al atom of a cell. The film only relaxes about the defect, and isn't melted or annealed with it, so an impurity that was there during growth may be bonded otherwise. Our plane-wave PAW DFT code relaxed each charge at fixed volume and spin, first in r²SCAN (500 eV) from distorted starts and from the neighbouring charges' structures, and then in HSE06 (450 eV) from the best of those, at the k-point (¼, ¼, ¼), with Γ too for the band edges. Spin–orbit coupling and zero-point motion are left out. Charged cells have Kumagai and Oba's correction, and vertical levels that of Gake et al., both in our own code, with the film's dielectric constants from perturbation theory in r²SCAN, at Γ in one to three of its cells.", "known_error": "In our tests, mostly on vacancies, H and main-group guests in oxides and nitrides, a site's thermodynamic level in HSE06 moved by 0.05 eV in VASP at the same structures (root mean square), by 0.2 in a cell four times as large, and by 0.2 with 60% more starts, which moved a mean of six sites by 0.1. Most hardly moved, and a few by 1 eV or more. Those starts moved HSE06's vertical levels by 0.4 eV, and formation energies in both HSE06 and r²SCAN by 0.2, apart from two sites in Si₃N₄. Where we compared them, HSE06's gaps of such cells lay from about 1.5 eV under measured ones (SiO₂ and AlN) to about 1 over (Nb₂O₅), so whether a level near an edge is in a real film's gap isn't settled.", "check_against_measurements": "In HSE06, eleven vertical levels in amorphous oxides were 0.9 eV from measured absorption, photoemission and detrapping energies (root mean square), which misses our bar of 0.6, though an absorption also has the attraction that these leave out. The error in a change was 1.2 eV, against 2.1 for predicting none. HSE06's thermodynamic levels in two silicate glasses failed against redox potentials in melts: under 80% of pairs were in order, and changes were worse than predicting none. A melt compensates each charge and these cells don't, and the errors follow the defect's charge, by about 1 eV for each unit.", "definitions": "A level is the Fermi level at which two relaxed charges are equal in energy, whatever barrier lies between them. A vertical level keeps the atoms of its first charge, and has no attraction between electron and hole. Each method's edges are its own highest filled and lowest empty levels of the same cell with nothing added. They can be tail states, and they and the film's own traps can lie on the miscoordinated atoms that a fast quench leaves. U is the level at which a charge gains an electron less that at which it loses one. It is given only at sites where every carrier is on or beside the defect, and the spin on the Fe changes in both steps with no bond between anions made or broken, so its mean needn't be the difference of the mean levels. A carrier counts as spread if under about half of it lies in a sphere of 15 atoms' volume. So small a cell can't hold a shallow, hydrogen-like state. A state with no unpaired electron is spin-restricted. Each method has its own state of each charge, which is the lowest that it found, except that one with a spread carrier has to be 0.7 eV lower to count, and one with a carrier trapped elsewhere 0.5 eV. Charges that weren't tried can be lower, as the film itself can trap further carriers. A bond is any contact within 0.45 Å of the covalent radii's sum that no third atom bridges at over 80°. Formation energies have the Fermi level at the method's own valence edge, and exchange atoms with bcc Fe and fcc Al. They leave out what the glass itself gained, where undoing the defect shows a gain. If the Fe held all the change, its formal valence would be the charge plus 3. An atom's spin or share is that in its Voronoi cell.", "charges_tried": ["+1", "0", "−1", "−2"], "site": "1 of 6", "place_angstrom": [0.48, 2.52, 6.94], "bonds_of_the_Al_that_was_there_in_r2scan": "O at 1.74, O at 1.76, O at 1.78, O at 1.83 Å", "the_host_cells_atoms_by_number_of_bonds_in_r2scan": {"Al": {"4": 16, "5": 25, "6": 3}, "O": {"3": 57, "4": 9}}, "structure_before_relaxing_made_from_the_r2scan_host": {"lattice_angstrom": [[10.449, 0.259, -0.019], [0.262, 10.756, 0.165], [-0.018, 0.166, 10.526]], "positions_angstrom": {"Al1": [6.58, 10.98, 6.12], "Al2": [1.52, 3.31, 2.31], "Al3": [10.37, 10.93, 10.51], "Al4": [8.77, 9.14, 6.63], "Al5": [0.96, 8.06, 4.69], "Al6": [7.98, 6.15, 5.68], "Al7": [7.41, 5.79, 0.95], "Al8": [1.61, 1.05, 4.25], "Al9": [8.69, 9.91, 3.99], "Al10": [6.87, 8.11, 9.58], "Al11": [3.22, 6.97, 6.41], "Al12": [0.59, 3.12, 9.96], "Al13": [7.49, 10.69, 8.89], "Al14": [1.97, 8.17, 0.34], "Al15": [7.81, 3.78, 6.49], "Al16": [9.69, 1.61, 2.25], "Al17": [3.84, 7.44, 8.91], "Al18": [6.01, 8.2, 6.85], "Al19": [8.77, 5.45, 8.91], "Al20": [4.64, 2.1, 4.0], "Al21": [2.36, 0.94, 8.54], "Al22": [9.95, 7.95, 9.27], "Al23": [9.3, 7.01, 3.03], "Al24": [0.28, 5.63, 0.72], "Al25": [6.92, 1.86, 1.5], "Al26": [3.53, 3.02, 10.41], "Al27": [8.29, 2.46, 8.82], "Al28": [2.07, 0.73, 1.0], "Al29": [1.43, 8.69, 7.69], "Al30": [2.34, 6.33, 3.1], "Al31": [4.79, 7.46, 1.51], "Al32": [3.37, 9.71, 3.6], "Al33": [5.03, 2.28, 7.23], "Al34": [3.55, 10.23, 6.75], "Al35": [7.92, 4.07, 3.42], "Al36": [2.69, 4.0, 5.0], "Al37": [4.94, 5.2, 5.42], "Al38": [5.03, 4.35, 2.28], "Al39": [3.0, 4.25, 7.91], "Al40": [9.11, 1.53, 5.36], "Al41": [6.05, 3.78, 9.64], "Al42": [5.94, 10.16, 3.1], "Al43": [8.3, 9.64, 1.15], "O44": [1.94, 4.58, 3.37], "O45": [7.37, 9.26, 7.85], "O46": [2.87, 2.28, 4.47], "O47": [5.61, 1.81, 5.51], "O48": [8.24, 3.07, 4.85], "O49": [7.26, 5.09, 9.97], "O50": [0.45, 1.38, 5.6], "O51": [5.01, 6.96, 5.99], "O52": [10.07, 8.86, 7.75], "O53": [2.48, 8.13, 3.67], "O54": [6.75, 4.95, 2.36], "O55": [8.8, 0.74, 9.12], "O56": [8.7, 5.3, 7.07], "O57": [3.09, 5.77, 5.11], "O58": [8.58, 5.74, 4.06], "O59": [0.42, 1.44, 0.49], "O60": [3.13, 1.2, 10.1], "O61": [4.38, 0.35, 3.52], "O62": [6.9, 3.4, 7.97], "O63": [2.2, 10.81, 2.81], "O64": [1.96, 10.34, 7.85], "O65": [0.55, 2.14, 3.14], "O66": [9.4, 3.76, 9.33], "O67": [7.03, 10.84, 1.94], "O68": [7.63, 7.79, 6.01], "O69": [8.44, 10.92, 6.26], "O70": [6.68, 4.94, 5.61], "O71": [0.93, 1.95, 8.52], "O72": [2.21, 3.86, 9.5], "O73": [0.57, 3.97, 1.0], "O74": [9.1, 6.2, 1.45], "O75": [1.55, 7.63, 6.25], "O76": [3.39, 8.48, 7.52], "O77": [3.28, 6.01, 8.01], "O78": [5.64, 2.51, 2.51], "O79": [9.16, 0.23, 1.28], "O80": [1.66, 3.81, 6.61], "O81": [7.11, 9.7, 10.31], "O82": [8.29, 7.22, 9.16], "O83": [4.59, 4.06, 4.02], "O84": [6.38, 7.2, 0.72], "O85": [4.09, 6.06, 2.31], "O86": [1.51, 6.75, 1.33], "O87": [4.86, 3.98, 0.5], "O88": [5.26, 9.76, 6.36], "O89": [4.51, 3.19, 8.81], "O90": [9.11, 2.58, 7.05], "O91": [0.46, 6.75, 3.66], "O92": [5.56, 7.6, 8.55], "O93": [9.7, 9.16, 10.57], "O94": [8.35, 2.8, 2.16], "O95": [4.81, 8.87, 2.59], "O96": [3.57, 1.15, 7.28], "O97": [8.56, 8.64, 2.68], "O98": [4.19, 3.9, 6.51], "O99": [6.98, 2.36, 10.28], "O100": [3.71, 7.99, 10.61], "O101": [1.62, 10.07, 10.91], "O102": [6.21, 0.95, 7.76], "O103": [2.65, 10.26, 5.2], "O104": [9.19, 0.72, 3.74], "O105": [2.79, 2.45, 1.48], "O106": [7.01, 10.05, 4.48], "O107": [9.82, 9.03, 5.05], "O108": [10.35, 6.18, 9.54], "O109": [1.44, 7.9, 9.27], "Fe110": [0.48, 2.52, 6.94]}}, "gap_in_hse06_ev": 5.67, "gap_in_r2scan_ev": 4.57, "levels": [{"charges": "+1/0", "above_valence_edge_in_hse06_ev": 0.66, "below_conduction_edge_in_hse06_ev": 5.01, "above_valence_edge_in_r2scan_ev": 0.46}, {"charges": "0/−1", "above_valence_edge_in_hse06_ev": 3.65, "below_conduction_edge_in_hse06_ev": 2.02, "above_valence_edge_in_r2scan_ev": 3.11}, {"charges": "−1/−2", "above_valence_edge_in_hse06_ev": 6.17, "below_conduction_edge_in_hse06_ev": -0.5, "above_valence_edge_in_r2scan_ev": 5.04, "notes_on_hse06": ["Here it lies above the conduction edge, so charge −2 is at best metastable."]}], "vertical_levels": [{"from_charge": "+1", "to_charge": "0", "above_valence_edge_in_hse06_ev": 2.19, "below_conduction_edge_in_hse06_ev": 3.48}, {"from_charge": "0", "to_charge": "+1", "above_valence_edge_in_hse06_ev": -0.41, "below_conduction_edge_in_hse06_ev": 6.09, "notes_on_hse06": ["Here it lies within the valence band."]}, {"from_charge": "0", "to_charge": "−1", "above_valence_edge_in_hse06_ev": 4.88, "below_conduction_edge_in_hse06_ev": 0.79}, {"from_charge": "−1", "to_charge": "0", "above_valence_edge_in_hse06_ev": 2.38, "below_conduction_edge_in_hse06_ev": 3.29}, {"from_charge": "−2", "to_charge": "−1", "above_valence_edge_in_hse06_ev": 4.52, "below_conduction_edge_in_hse06_ev": 1.15}], "u_by_charge_in_hse06_ev": {"0": 2.99, "−1": 2.53}, "states_in_hse06": [{"charge": "+1", "unpaired_electrons": 4, "carriers": "on or beside the defect", "lowest_of_the_charges_tried_at_fermi_levels": "below 0.66 eV", "formation_energy_in_r2scan_ev": 3.82, "correction_included_in_hse06_ev": 0.31, "bonds_of_the_added_Fe": "O at 1.75, O at 1.76, O at 1.78, O at 1.83 Å", "atoms_with_most_spin": [{"atom": "Fe110", "spin": 3.45}, {"atom": "O50", "spin": 0.17, "from_the_added_atom_angstrom": 1.8, "bonds": "Fe at 1.78, Al at 1.83, Al at 1.88 Å"}, {"atom": "O71", "spin": 0.16, "from_the_added_atom_angstrom": 1.8, "bonds": "Fe at 1.76, Al at 1.79, Al at 1.92 Å"}], "other_minima": [{"uncorrected_energy_over_this_in_hse06_ev": 0.21, "unpaired_electrons": 6, "carriers": "some trapped elsewhere in the film"}], "unpaired_electrons_tried_in_either_method": [0, 2, 4, 6], "starts": {"HSE06": 2, "r²SCAN": 12}, "largest_force_ev_per_angstrom": 0.04}, {"charge": "0", "unpaired_electrons": 5, "carriers": "on or beside the defect", "lowest_of_the_charges_tried_at_fermi_levels": "above 0.66 eV and below 3.65 eV", "formation_energy_in_r2scan_ev": 4.28, "bonds_of_the_added_Fe": "O at 1.84, O at 1.86, O at 1.86, O at 1.96 Å", "atoms_with_most_spin": [{"atom": "Fe110", "spin": 4.23}, {"atom": "O50", "spin": 0.2, "from_the_added_atom_angstrom": 1.9, "bonds": "Al at 1.80, Al at 1.82, Fe at 1.86 Å"}, {"atom": "O71", "spin": 0.2, "from_the_added_atom_angstrom": 1.8, "bonds": "Al at 1.75, Fe at 1.84, Al at 1.88 Å"}, {"atom": "O80", "spin": 0.17, "from_the_added_atom_angstrom": 1.9, "bonds": "Fe at 1.86, Al at 1.89, Al at 1.91 Å"}], "unpaired_electrons_tried_in_either_method": [1, 3, 5], "starts": {"HSE06": 1, "r²SCAN": 10}, "largest_force_ev_per_angstrom": 0.031, "relaxed_positions_of_atoms_that_moved_over_0.15_angstrom": {"O90": [8.96, 2.49, 7.05]}}, {"charge": "−1", "unpaired_electrons": 4, "carriers": "on or beside the defect", "lowest_of_the_charges_tried_at_fermi_levels": "above 3.65 eV", "formation_energy_in_r2scan_ev": 7.4, "correction_included_in_hse06_ev": 0.15, "bonds_of_the_added_Fe": "O at 1.91, O at 1.95, O at 1.97, O at 2.11 Å", "atoms_with_most_spin": [{"atom": "Fe110", "spin": 3.67}], "unpaired_electrons_tried_in_either_method": [0, 2, 4], "starts": {"HSE06": 2, "r²SCAN": 14}, "largest_force_ev_per_angstrom": 0.02, "relaxed_positions_of_atoms_that_moved_over_0.15_angstrom": {"O50": [0.39, 1.23, 5.56], "O71": [0.83, 1.82, 8.71], "O80": [1.82, 3.96, 6.58], "O90": [8.9, 2.41, 7.05]}}, {"charge": "−2", "unpaired_electrons": 3, "carriers": "on or beside the defect", "formation_energy_in_r2scan_ev": 12.44, "correction_included_in_hse06_ev": 0.71, "bonds_of_the_added_Fe": "O at 1.92, O at 2.04, O at 2.15, O at 2.27, Al at 2.50 Å", "atoms_with_most_spin": [{"atom": "Fe110", "spin": 3.18}, {"atom": "Al21", "spin": -0.17, "from_the_added_atom_angstrom": 2.5, "bonds": "O at 1.76, O at 1.82, O at 1.82, O at 1.83, Fe at 2.50 Å"}], "other_minima": [{"uncorrected_energy_over_this_in_hse06_ev": 0.21, "unpaired_electrons": 5, "carriers": "some trapped elsewhere in the film"}], "unpaired_electrons_tried_in_either_method": [1, 3, 5], "starts": {"HSE06": 3, "r²SCAN": 15}, "largest_force_ev_per_angstrom": 0.047, "relaxed_positions_of_atoms_that_moved_over_0.15_angstrom": {"Al3": [10.45, 11.16, 10.36], "Al12": [0.49, 3.04, 10.06], "Al21": [2.25, 1.08, 8.46], "O50": [0.42, 1.14, 5.64], "O55": [8.65, 0.71, 9.15], "O59": [0.48, 1.57, 0.83], "O65": [0.54, 2.21, 3.28], "O69": [8.41, 10.81, 6.16], "O71": [0.56, 1.46, 9.01], "O72": [2.09, 3.73, 9.45], "O79": [9.19, 0.33, 1.17], "O80": [1.73, 3.99, 6.53], "O90": [8.88, 2.4, 7.07], "Fe110": [0.67, 2.5, 7.14]}}]}